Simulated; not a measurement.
{"film": "amorphous In–Zn oxide (In:Zn = 1:3)", "defect": "two H in an oxygen vacancy", "method": "Plane-wave PAW DFT in VASP 6.6.1, with the potentials In_d, Ga_d_GW, Zn, O and H, at 450 eV, in a periodic amorphous cell of about 72 metal atoms, made self-consistent at the one k-point (¼, ¼, ¼). Each run begins with a rough one in PBEsol, which in a charged cell gives a BRMIX warning, as it starts from neutral atoms. Every run is a single point at a structure that r²SCAN relaxed in our DFT code, in a cell that a learned potential had quenched. A defect's structure is a minimum from a search about one site. It needn't be the lowest there, nor its charge the stable one. The cell has one defect for about 100 O, and a uniform background cancels any charge. Its O are matched to the perfect film's by the least movement, which also names any vacant site, and a distance from the defect is from the nearest of that site and its H. r²SCAN and LAK are meta-GGAs, and HSE06 is a screened hybrid. A shift is a core electron's binding energy, as XPS sees it, less its element's mean in the perfect cell. An initial-state shift has no hole, and is that of the depth of r²SCAN's 1s level, for the metals too. A shift with the hole comes from the cost in total energy of taking an electron from one atom's O 1s, In 3d, Ga 2p or Zn 2p shell and out of the cell, while the valence electrons relax, without spin, and the atoms and the other core electrons are held. That cost less the 1s level's depth is set against its mean over eight O, or two atoms of that metal, drawn at random from the perfect cell, and the difference is added to the initial-state shift. A defect's cell is aligned with the perfect one on the levels of the half of the atoms that lie furthest from the defect. The atoms described are any hydroxyl's O, the nearest metal to any H on metal and, where electrons are trapped, the nearby metal or pair of metals whose spheres gain most s electrons in r²SCAN. Beside an H, those must also match the metals that hold the electrons in our DFT code. If that leaves no O or no metal, the most changed one is added, which is that within 4 Å whose 1s level the defect moves most, up or down. In, Ga and Zn count as bonded to O within 2.65, 2.35 and 2.5 Å, and to H within 2.45, 2.2 and 2.25, and H to O within 1.3.", "film's_making": "The film is modelled by 7 cubic, periodic and stoichiometric cells of 153 atoms, with no surface and no hydrogen of their own. A learned potential cooled each from a melt, at 30 K/ps from 1,900 to 700 K, at no pressure. Most compositions were cooled more slowly, but those like this one then tend to crystallise. 3 more of this film's cells were dropped for beginning to crystallise. r²SCAN relaxed the cells to zero pressure, though a cube keeps a shear stress of about 1 GPa, and aged them: it put a vacancy (neutral, and +2) or a proton at each O, or a hydride beside each metal atom, relaxed, undid that and relaxed again, and kept any form that was over 0.04 eV lower with no O–O or metal–metal bond. A wider search can still find lower ones. A sputtered or ALD film isn't made so, and its structure may differ.", "known_errors": "An initial-state shift can have the wrong sign beside a defect: in our first 450 or so defects, r²SCAN's hole added 0.4 to 1.0 eV at a hydroxyl, and took 0.3 to 1.0 eV from a metal with trapped electrons, 0.2 ± 0.1 from a hydride's metal and 0.1 ± 0.2 from an O beside a vacancy. Beside a charged defect that was alone, with no free carriers, the shifts would be roughly 0.2 eV higher for each positive charge and lower for each negative one, which can be 100% of them, and that isn't added. The few drawn atoms leave the zero of the shifts with a hole unsure by about 0.04 eV, or 8% of a shift of 0.5 eV. In five defects' cells, a cutoff of 600 eV or four k-points moved r²SCAN's shifts by at most 0.01 eV, or 2% of their mean size. Between gases, such shifts were within about 5% of those of PySCF with all electrons, though each metal had only two or three gases. No larger cell was tried, and no second code has repeated a film.", "lab_check": "Against hydroxyls' measured O 1s shifts in eight crystalline hydroxides and oxyhydroxides, r²SCAN's were 14% (0.16 eV) off on average, mostly too small, which passes our bar of 25%. LAK's and HSE06's were 12% off. In amorphous InGaZnO₄, ZnGa₂O₄ and ZnAl₂O₄, seven separations of O 1s from a metal's line, less the same in that metal's own oxide, were 92% (0.23 eV) off in r²SCAN, which misses that bar, though the sources themselves scatter by 0.1 to 0.3 eV. The shifts of metal–metal bonds in GaSe and InSe had the right sign and were 33% too small, but are too few for a test. No shift at a vacancy or a hydride was checked.", "series": "XPS shifts: pairs of H in oxygen vacancies in amorphous In–Zn oxide (In:Zn = 1:3)", "cell": {"name": "cell 7, site 131", "atoms_with_no_defect": "In18 Zn54 O81", "side_Å": 12.42, "film's_density_g/cm³": 6.03}, "charge": "0", "hydrogen_is": "two H on metals", "metals_about_the_vacant_site_in_the_perfect_film": "InZn3", "atoms_within_4_Å_of_the_defect_or_described_below,_by_their_numbers_in_this_cell,_xyz_in_Å": "the vacant site: 0.52 -0.01 0.18; H 152: 0.00 0.00 0.00; H 153: 1.17 0.69 2.23; Zn 65: 2.51 0.40 1.23; Zn 35: 1.68 2.28 2.92; In 13: -0.53 -1.60 0.68; Zn 53: -0.46 1.71 0.77; Zn 40: 1.24 -0.26 -1.82; O 81: 2.36 0.83 -0.66; O 106: 3.40 1.85 2.20; O 150: -1.29 1.34 2.48; O 86: 0.63 -1.90 2.36; O 103: -1.57 2.07 -0.83; O 115: 1.04 2.95 0.64; O 73: -2.33 -1.40 -0.60; O 74: 0.76 2.20 4.71; O 131: 0.35 -1.97 -2.28; Zn 42: -2.86 0.49 -1.21; O 127: 2.71 -0.70 4.61; O 137: 0.63 1.41 -2.80; O 111: 3.46 -1.32 1.25; In 15: 2.52 -2.12 3.09; Zn 60: -1.67 -0.42 3.36; In 6: 1.62 2.74 -1.34; In 1: 1.09 0.19 5.53; Zn 43: -1.01 2.73 3.87; Zn 58: -1.61 -1.94 -2.36; O 112: 0.03 -3.54 0.10; O 140: -0.54 -1.12 4.81; O 122: -2.04 -2.02 2.18; O 101: -2.23 -0.19 -3.07; O 105: 1.98 4.35 3.19; O 125: 2.86 -0.78 -2.84; Zn 71: 4.06 0.45 -1.51; O 96: -3.77 1.20 0.54", "atoms": [{"line": "O 1s of atom 106", "is": "the most changed O within 4 Å", "neighbours_(and_how_many_O_each_metal_has)": "Zn at 1.92 Å (4 O), Zn at 1.93 Å (4 O), Zn at 1.96 Å (3 O), Zn at 1.97 Å (4 O)", "from_the_defect_Å": 2.51, "in_the_perfect_film": "Zn at 1.86 Å (4 O), Zn at 1.96 Å (4 O), Zn at 2.03 Å (4 O), Zn at 2.04 Å (4 O)", "moved_from_there_Å": 0.35, "initial-state_shift_in_r²SCAN_eV": -0.5, "of_which_the_change_from_the_perfect_film_eV": -0.68, "shift_with_the_hole_eV": {"r²SCAN": -0.41, "LAK": -0.44, "HSE06": -0.49}}, {"line": "In 3d of atom 13", "is": "the nearest metal to an H on metal", "neighbours": "O at 2.07, 2.10, 2.17 and 2.21 Å; H at 1.82 Å; nearest metal Zn at 3.13 Å", "from_the_defect_Å": 1.82, "in_the_perfect_film": "O at 2.06, 2.07, 2.09, 2.16 and 2.19 Å; nearest metal Zn at 3.17 Å", "moved_from_there_Å": 0.12, "initial-state_shift_in_r²SCAN_eV": 0.06, "of_which_the_change_from_the_perfect_film_eV": 0.6, "shift_with_the_hole_eV": {"r²SCAN": -0.07, "LAK": -0.1, "HSE06": -0.09}}, {"line": "Zn 2p of atom 65", "is": "the nearest metal to an H on metal", "neighbours": "O at 1.94, 1.96 and 1.97 Å; H at 1.69 Å; nearest metal Zn at 2.66 Å", "from_the_defect_Å": 1.69, "in_the_perfect_film": "O at 1.95, 1.96, 1.96 and 2.04 Å; nearest metal Zn at 2.92 Å", "moved_from_there_Å": 0.37, "initial-state_shift_in_r²SCAN_eV": 0.03, "of_which_the_change_from_the_perfect_film_eV": 0.24, "shift_with_the_hole_eV": {"r²SCAN": -0.27, "LAK": -0.37, "HSE06": -0.33}}], "other_atoms_within_4_Å": {"columns": "the atom (and its neighbours), its distance from the defect in Å, its initial-state shift in r²SCAN, and the change in that from the perfect film, in eV", "rows": ["Zn 35 (4 O and 1 H, was 4 O) 1.81 0.37 -0.37", "Zn 53 (3 O and 1 H, was 4 O) 1.93 0.51 0.67", "Zn 40 (4 O and 1 H, was 5 O) 2.13 0.06 0.42", "O 81 (InZn3) 2.18 -0.10 0.49", "O 150 (Zn4) 2.56 0.06 -0.03", "O 86 (In3) 2.65 -0.74 0.06", "O 103 (InZn3) 2.73 0.03 -0.40", "O 115 (InZn3) 2.77 -0.13 -0.05", "O 73 (In2Zn2) 2.78 0.25 0.09", "O 74 (In2Zn2) 2.93 0.45 -0.08", "O 131 (Zn4) 3.04 0.26 0.27", "Zn 42 (5 O) 3.14 -0.13 0.01", "O 127 (In3) 3.15 -0.28 0.03", "O 137 (InZn3, was InZn4) 3.19 0.05 -0.10", "O 111 (InZn3) 3.20 0.07 -0.02", "In 15 (6 O) 3.23 -0.64 0.06", "Zn 60 (4 O) 3.25 -0.10 0.13", "In 6 (5 O) 3.33 0.22 0.07", "In 1 (5 O) 3.33 0.43 0.02", "Zn 43 (4 O) 3.41 0.17 0.03", "Zn 58 (4 O) 3.46 -0.05 0.12", "O 112 (InZn3) 3.54 -0.11 0.07", "O 140 (In3Zn) 3.58 0.04 0.11", "O 122 (In3Zn) 3.61 -0.25 0.11", "O 101 (Zn4) 3.81 0.05 0.03", "O 105 (InZn3) 3.87 0.02 -0.17", "O 125 (Zn4) 3.89 -0.71 -0.11", "Zn 71 (5 O, was 4 O) 3.95 -0.26 -0.08", "O 96 (In2Zn2, was InZn2) 3.99 -0.35 -0.03"]}, "initial-state_shifts_in_r²SCAN_of_the_cell's_80_O": {"mean_change_from_the_perfect_film_of_the_19_within_4_Å_eV": -0.02, "greatest_eV": {"here": 0.66, "at_the_same_sites_in_the_perfect_film": 0.6}, "number_over_+0.8_eV": {"here": 0, "at_the_same_sites_in_the_perfect_film": 0}}, "mean_seconds_for_one_hole_on_16_vCPUs,_with_the_last_two_starting_from_r²SCAN's_orbitals": {"the start in PBEsol": 189, "r²SCAN": 274, "LAK": 343, "HSE06": 1809}, "run_times": ["r²SCAN ground state, with core levels and field gradients, in VASP, 2 runs (153 to 154 atoms): 355 to 528 s each on 16 vCPUs (AMD EPYC, Intel Xeon).", "single points with a core hole in r²SCAN, then LAK, then HSE06, in VASP, 3 runs (154 atoms): 2,285 to 3,106 s each on 16 vCPUs (AMD EPYC, Intel Xeon).", "LAK ground state, with core levels and field gradients, in VASP (154 atoms): 582 s on 16 vCPUs (Intel Xeon).", "HSE06 ground state, with core levels and field gradients, in VASP (154 atoms): 1,907 s on 16 vCPUs (AMD EPYC)."]}